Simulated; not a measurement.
{"material": "amorphous SiO₂/largely crystalline HfO₂ with an oxide layer of 50% La and 50% Na, at 10.9×10¹⁴ cations/cm²", "family": "thinner and thicker dipole layers between amorphous silica and largely crystalline hafnia", "design": {"dopant": "Na", "codopant": "La", "share": 50, "cations": 12}, "added_cations_1e14_per_cm2": {"La": 5.44, "Na": 5.44}, "method": "Learned potentials made this structure. NEP89 quenched the two films, and PET-MAD relaxed them, and then, with every mass set to 25 u, melted the middle of the stack at 5000 K, held it at 3200 K for 4.5 ps, cooled it to 1400 K in 9 ps and then to 100 K, and relaxed it. r²SCAN at 500 eV (PAW, Γ point, dipole correction) then relaxed it for up to 12 steps, towards 0.12 eV/Å. Atoms tagged 0 stayed where the potentials put them, and those tagged 2 moved as one body. The undoped stacks' and crystalline oxides' values were calculated beforehand in the DFT code, with the same PAW files. A threshold shift is the vacuum step of a blank, which is the same stack with a layer of HfO₂, less this stack's. The blank's layer has as many cations as this one. What HSE06 adds to the blank is taken from a blank with eight. No cell was tested for whether bonds still join the silica to the hafnia.", "check_against_measurements": "At this dose the method failed its check. With La, Al and Y, mean shifts from the blank were 0.37 V off, where predicting no shift gives 0.29, though the three came out in the measured order. From the stack with no layer, which wasn't the check's zero, they were 0.20 V off. The measured values were interpolated or scaled from other doses, and the other elements and quantities are unchecked at this one. Measured with La alone, in other stacks: −55 mV for each 10¹⁴/cm² (Suarez-Segovia et al., IEEE Electron Device Letters), and −0.35 V from a cap of unknown dose (Sato et al., VLSI Symposium 2008). No measured shift was compared for Na.", "limits": "There is no silicon channel, gate metal or fixed charge, and the layer was put at the interface by hand. The potentials have no explicit long-range electrostatics. PET-MAD's energies favour large dipoles more than r²SCAN's do, so it probably exaggerates differences between layers. The slab's free faces can set its gap. The melt's height is fixed by an assumed volume for each oxide, which the added thickness mostly repeats.", "note": "This is one small glass. Its step scatters from glass to glass by 0.6 to 1.2 V, depending on the layer, so only the mean of many is a prediction. A state's shares are as the DFT code divides it among the atoms, and another division would give other shares.", "zero_of_the_shifts": "The blank only adds HfO₂ to HfO₂, which should shift nothing, yet its vacuum step lies 0.41 ± 0.05 V from that of the stack with no layer, for an unknown cause. So the zero of these shifts is unsure by about that much, and those from the blank were mostly more negative than the measured ones.", "threshold_shift_of_all_cells_V": {"mean": -1.613, "standard_error": 0.081, "cells": 126, "mean_from_the_stack_with_no_layer": -1.198}, "r2SCAN": {"vacuum_step_hafnia_less_silica_eV": -1.154, "slab_gap_eV": 4.357, "highest_filled_state_shares": {"O": 0.95, "Si": 0.03, "Hf": 0.0, "La": 0.01, "Na": 0.0}, "lowest_empty_state_shares": {"O": 0.45, "Si": 0.02, "Hf": 0.17, "La": 0.3, "Na": 0.06}, "threshold_shift_V": -0.59, "largest_force_left_eV_per_angstrom": 0.102, "dopants": {"La": {"effective_coordination_number": 5.43, "oxygen_bond_angstrom": 2.433, "share_of_its_oxygens_on_Si": 0.54, "share_of_its_oxygens_on_Hf": 0.38}, "Na": {"effective_coordination_number": 4.09, "oxygen_bond_angstrom": 2.346, "share_of_its_oxygens_on_Si": 0.74, "share_of_its_oxygens_on_Hf": 0.26}}, "Si_O_Si_bridges": 41, "oxygens_on_one_Si": 14, "O_O_bonds": 0}, "structure_from_the_learned_potentials": {"cell_angstrom": [10.5, 10.5, 30.0], "elements": "O O O O Si O O Si Si Si O O Si O O O O Si Si O O O O O Si Si O Si O O O O O Si Si Si O Si Si Si Si O O O O O O Si O O O O O O O O O O Si Si Si O O Si O O Si O O O Si O O O O O Hf O O Hf O O O O Hf O O O O O O O Hf O Hf O Hf O O Hf O O Hf Hf Hf Hf O Hf Hf O O Hf O O Hf O O O O O O Hf Hf O Hf O O O O O Hf Hf Hf O O Hf O Hf O O Hf O O O La La Na Na O O Na O La La Na Na O O O O La O Na O O La O O", "tags": "101101000001100010010001011001010111111110001101100101011110111010010001211112222122122111112211122211121112211212122121211121121212222212211222111111111111111111111111", "positions_angstrom": [[0.058, 5.659, 10.819], [8.428, 9.501, 7.552], [1.256, 2.51, 9.689], [2.536, 6.475, 10.554], [6.46, 1.243, 6.075], [7.611, 0.631, 10.554], [7.334, 5.438, 5.792], [0.918, 10.482, 6.589], [5.293, 10.36, 8.32], [8.407, 6.592, 6.251], [3.147, 2.494, 6.158], [0.812, 4.405, 15.903], [6.739, 9.78, 10.677], [2.041, 4.934, 6.129], [6.105, 4.55, 8.042], [6.341, 0.931, 7.668], [1.553, 8.069, 15.082], [0.314, 2.493, 8.402], [7.405, 8.448, 8.247], [2.065, 10.141, 10.185], [0.814, 1.424, 7.312], [8.409, 8.034, 5.42], [5.873, 8.886, 7.859], [4.885, 5.53, 9.952], [0.693, 5.272, 6.996], [5.604, 7.981, 13.021], [3.732, 1.851, 12.327], [3.574, 0.929, 6.204], [9.287, 2.164, 8.795], [5.001, 2.943, 10.165], [3.861, 0.274, 7.679], [9.853, 7.829, 17.102], [2.281, 0.068, 5.691], [0.812, 9.524, 9.417], [10.26, 5.8, 12.426], [0.571, 3.65, 14.443], [3.764, 4.491, 12.007], [1.051, 6.517, 9.829], [9.116, 1.203, 10.158], [7.726, 5.767, 14.112], [8.832, 7.926, 15.858], [7.872, 6.982, 7.743], [10.147, 10.115, 5.641], [5.003, 0.852, 5.405], [6.376, 9.141, 12.111], [10.014, 10.384, 9.871], [0.218, 3.897, 7.661], [4.648, 3.048, 11.792], [9.567, 8.922, 14.739], [9.927, 5.966, 6.225], [1.153, 6.205, 8.224], [7.008, 4.575, 14.94], [7.592, 0.254, 5.415], [4.849, 8.788, 14.157], [3.555, 4.084, 8.169], [5.309, 10.212, 9.945], [4.55, 7.16, 12.014], [5.916, 3.15, 12.753], [0.498, 8.524, 13.933], [6.264, 4.364, 6.41], [3.919, 5.881, 11.188], [9.617, 2.907, 14.419], [0.522, 8.021, 9.942], [4.898, 4.13, 9.083], [9.606, 1.85, 11.545], [6.743, 2.852, 5.961], [3.355, 4.049, 6.543], [0.937, 9.896, 13.212], [0.94, 9.397, 7.793], [4.732, 4.597, 5.855], [8.635, 9.6, 5.942], [7.464, 8.583, 9.854], [4.573, 9.667, 22.779], [0.449, 9.652, 18.865], [0.692, 0.958, 20.575], [5.619, 6.105, 18.793], [9.75, 4.48, 19.432], [7.342, 0.921, 24.539], [2.044, 9.666, 22.573], [0.802, 2.668, 24.161], [7.342, 7.924, 24.551], [8.445, 6.111, 18.998], [7.342, 4.416, 24.545], [4.899, 4.422, 24.588], [4.47, 0.923, 19.376], [4.898, 7.916, 24.59], [4.578, 2.67, 22.774], [8.427, 7.939, 20.883], [8.451, 0.981, 20.83], [8.429, 4.39, 20.961], [5.926, 4.397, 20.587], [5.679, 9.819, 18.732], [6.047, 2.668, 24.168], [9.82, 9.667, 22.782], [4.438, 4.389, 19.016], [7.35, 8.394, 16.203], [7.052, 2.682, 20.425], [4.9, 0.92, 24.59], [7.293, 6.176, 22.59], [6.046, 9.667, 24.171], [0.495, 2.904, 18.87], [3.089, 6.232, 18.896], [9.751, 0.881, 19.095], [0.797, 6.168, 24.164], [1.797, 2.704, 20.498], [1.791, 9.658, 20.449], [0.648, 7.885, 20.622], [3.459, 7.918, 23.059], [6.042, 6.169, 24.171], [3.209, 4.402, 20.769], [3.104, 2.496, 18.929], [8.706, 7.92, 23.072], [5.63, 2.61, 18.814], [7.292, 9.669, 22.586], [6.988, 6.169, 20.42], [4.576, 6.17, 22.771], [10.154, 4.422, 24.592], [0.653, 4.467, 20.871], [2.095, 7.921, 24.537], [5.925, 0.919, 20.755], [9.822, 6.172, 22.778], [1.817, 6.189, 20.478], [7.088, 9.68, 20.422], [3.195, 0.94, 20.967], [3.462, 4.419, 23.056], [3.182, 9.76, 18.995], [8.434, 2.824, 18.852], [2.049, 2.67, 22.573], [5.932, 7.958, 20.507], [2.095, 4.415, 24.53], [4.408, 7.944, 19.072], [3.464, 0.918, 23.056], [8.71, 4.42, 23.071], [10.155, 0.92, 24.59], [9.825, 2.672, 22.778], [0.8, 9.666, 24.163], [3.178, 7.912, 20.868], [8.712, 0.919, 23.068], [2.095, 0.916, 24.527], [8.457, 9.692, 18.941], [9.682, 7.923, 19.169], [2.046, 6.174, 22.577], [10.153, 7.916, 24.595], [7.297, 2.674, 22.584], [2.111, 6.358, 16.722], [1.532, 1.425, 11.632], [6.05, 6.439, 16.582], [9.448, 0.611, 13.638], [8.687, 5.414, 12.796], [0.123, 7.298, 12.91], [8.12, 3.202, 12.491], [3.787, 1.074, 16.045], [1.933, 2.396, 16.842], [5.532, 9.823, 16.235], [3.603, 8.76, 10.627], [2.971, 10.081, 14.252], [10.029, 1.207, 17.081], [8.762, 6.44, 15.172], [4.188, 7.89, 17.067], [6.634, 6.861, 13.586], [8.35, 2.768, 16.341], [6.642, 1.541, 15.627], [0.571, 9.678, 16.619], [1.747, 2.536, 14.379], [0.503, 6.051, 18.803], [4.937, 2.87, 14.924], [3.786, 4.337, 16.967], [0.681, 4.714, 13.2]]}, "structure_after_r2SCAN": {"cell_angstrom": [10.5, 10.5, 30.0], "elements": "O O O O Si O O Si Si Si O O Si O O O O Si Si O O O O O Si Si O Si O O O O O Si Si Si O Si Si Si Si O O O O O O Si O O O O O O O O O O Si Si Si O O Si O O Si O O O Si O O O O O Hf O O Hf O O O O Hf O O O O O O O Hf O Hf O Hf O O Hf O O Hf Hf Hf Hf O Hf Hf O O Hf O O Hf O O O O O O Hf Hf O Hf O O O O O Hf Hf Hf O O Hf O Hf O O Hf O O O La La Na Na O O Na O La La Na Na O O O O La O Na O O La O O", "tags": "101101000001100010010001011001010111111110001101100101011110111010010001211112222122122111112211122211121112211212122121211121121212222212211222111111111111111111111111", "positions_angstrom": [[-0.05, 5.749, 10.707], [8.428, 9.501, 7.552], [1.279, 2.58, 9.661], [2.516, 6.411, 10.558], [6.46, 1.243, 6.075], [7.625, 0.653, 10.55], [7.334, 5.438, 5.792], [0.918, 10.482, 6.589], [5.293, 10.36, 8.32], [8.407, 6.592, 6.251], [3.147, 2.494, 6.158], [0.834, 4.592, 15.728], [6.758, 9.804, 10.661], [2.041, 4.934, 6.129], [6.105, 4.55, 8.042], [6.341, 0.931, 7.668], [1.542, 8.252, 14.859], [0.314, 2.493, 8.402], [7.405, 8.448, 8.247], [2.094, 10.266, 10.132], [0.814, 1.424, 7.312], [8.409, 8.034, 5.42], [5.873, 8.886, 7.859], [4.89, 5.527, 9.947], [0.693, 5.272, 6.996], [5.55, 8.061, 12.95], [3.866, 1.905, 12.413], [3.574, 0.929, 6.204], [9.287, 2.164, 8.795], [4.994, 2.933, 10.152], [3.861, 0.274, 7.679], [9.86, 8.144, 16.883], [2.281, 0.068, 5.691], [0.846, 9.586, 9.413], [10.198, 5.998, 12.302], [0.538, 3.866, 14.272], [3.807, 4.511, 12.03], [1.057, 6.547, 9.804], [9.136, 1.198, 10.146], [7.725, 5.921, 14.027], [8.83, 8.168, 15.652], [7.872, 6.982, 7.743], [10.147, 10.115, 5.641], [5.003, 0.852, 5.405], [6.415, 9.176, 12.096], [9.997, 10.369, 9.832], [0.218, 3.897, 7.661], [4.732, 3.093, 11.781], [9.556, 9.147, 14.515], [9.927, 5.966, 6.225], [1.153, 6.205, 8.224], [7.039, 4.75, 14.904], [7.592, 0.254, 5.415], [4.75, 8.901, 14.021], [3.555, 4.084, 8.169], [5.315, 10.217, 9.942], [4.533, 7.214, 11.937], [6.042, 3.302, 12.649], [0.484, 8.72, 13.727], [6.264, 4.364, 6.41], [3.922, 5.887, 11.176], [9.562, 3.191, 14.226], [0.659, 8.08, 9.951], [4.898, 4.13, 9.083], [9.655, 1.877, 11.502], [6.743, 2.852, 5.961], [3.355, 4.049, 6.543], [0.958, 10.095, 13.041], [0.94, 9.397, 7.793], [4.732, 4.597, 5.855], [8.635, 9.6, 5.942], [7.474, 8.593, 9.85], [4.639, 10.004, 22.5], [0.529, 9.97, 18.61], [0.774, 1.276, 20.329], [5.706, 6.43, 18.524], [9.831, 4.805, 19.164], [7.408, 1.258, 24.259], [2.11, 10.003, 22.294], [0.868, 3.005, 23.882], [7.408, 8.26, 24.271], [8.528, 6.438, 18.748], [7.407, 4.753, 24.266], [4.964, 4.759, 24.308], [4.541, 1.252, 19.072], [4.964, 8.253, 24.311], [4.643, 3.007, 22.495], [8.491, 8.273, 20.615], [8.518, 1.312, 20.569], [8.492, 4.719, 20.681], [5.986, 4.717, 20.311], [5.748, 10.117, 18.469], [6.113, 3.005, 23.888], [9.886, 10.004, 22.502], [4.511, 4.716, 18.757], [7.347, 8.629, 15.977], [7.118, 3.007, 20.147], [4.966, 1.257, 24.311], [7.359, 6.513, 22.31], [6.111, 10.004, 23.892], [0.558, 3.201, 18.639], [3.179, 6.516, 18.658], [9.838, 1.192, 18.87], [0.862, 6.505, 23.884], [1.877, 3.032, 20.234], [1.873, 9.981, 20.176], [0.723, 8.206, 20.366], [3.525, 8.255, 22.779], [6.107, 6.506, 23.892], [3.278, 4.723, 20.518], [3.186, 2.85, 18.664], [8.772, 8.257, 22.793], [5.722, 2.942, 18.513], [7.357, 10.006, 22.306], [7.064, 6.491, 20.142], [4.642, 6.507, 22.492], [10.22, 4.759, 24.313], [0.713, 4.796, 20.612], [2.161, 8.258, 24.258], [5.988, 1.25, 20.457], [9.888, 6.508, 22.498], [1.88, 6.508, 20.212], [7.147, 10.004, 20.144], [3.278, 1.279, 20.679], [3.528, 4.756, 22.776], [3.256, 10.084, 18.726], [8.516, 3.133, 18.604], [2.114, 3.008, 22.294], [6.003, 8.277, 20.25], [2.161, 4.752, 24.251], [4.477, 8.25, 18.83], [3.53, 1.255, 22.777], [8.776, 4.757, 22.791], [10.221, 1.256, 24.311], [9.89, 3.009, 22.499], [0.866, 10.003, 23.883], [3.25, 8.236, 20.594], [8.778, 1.256, 22.788], [2.161, 1.253, 24.247], [8.532, 10.024, 18.687], [9.752, 8.245, 18.927], [2.112, 6.512, 22.298], [10.219, 8.253, 24.315], [7.363, 3.011, 22.304], [2.21, 6.6, 16.462], [1.607, 1.562, 11.61], [5.972, 6.676, 16.267], [9.444, 0.821, 13.549], [8.633, 5.603, 12.677], [0.065, 7.512, 12.706], [8.195, 3.389, 12.24], [3.794, 1.319, 15.926], [1.92, 2.604, 16.629], [5.539, 10.066, 15.998], [3.54, 8.756, 10.534], [2.996, 10.321, 14.071], [10.133, 1.481, 16.84], [8.784, 6.659, 15.014], [4.201, 8.165, 16.842], [6.535, 6.942, 13.585], [8.343, 2.964, 16.16], [6.645, 1.707, 15.453], [0.597, 9.936, 16.362], [1.66, 2.703, 14.151], [0.583, 6.371, 18.541], [4.97, 3.104, 14.815], [3.891, 4.675, 16.678], [0.677, 4.97, 13.076]]}, "run_times": ["melt and quench of 2 cells with the learned potential PET-MAD, 64 runs (168 atoms): 3,001 to 10,819 s each on 4 vCPUs (AMD EPYC, Intel Xeon).", "r²SCAN relaxation, 126 runs (168 atoms): 140 to 1,086 s each on 16 vCPUs (AMD EPYC, Intel Xeon).", "HSE06 single point, 4 runs (168 atoms): 629 to 934 s each on 16 vCPUs (AMD EPYC, Intel Xeon)."]}